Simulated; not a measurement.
{"formula": "CsPbF3", "space_group": "R3c", "property": "orbital make-up of the electronic states", "method": {"name": "r²SCAN, with Löwdin's projections of the states", "program": "our DFT code", "known_error": "In our tests on 61 crystals, our DFT code and VASP agreed within 0.05 eV on a centre and 1 point on a share nine times in ten, but another choice of orbitals often changes a share by 10 to 60% of itself, and typically moves a centre by 0.1 eV, or by 0.3 for an early metal's d and 0.7 for a metal's p."}, "notes": ["Our DFT code projects the states on free atoms' orbitals, made orthogonal by Löwdin's method, and our own script averages over energy, so counts and shares are approximate.", "A shell's centre is the mean energy of the middle 80% of its filled states, over all its element's atoms, and its marks are the means around their 10% and 90% points. Its count includes its share of the bonds, so a formally empty shell has one too.", "What a shell has below the lowest energy that is counted, as in the 2s bands of N, O and F, is left out, so its count can be short.", "Energies are from the valence-band top, and states are counted down to −12 eV, or −17 for Cs 5p and Pb 6s. A shell may have gaps between its marks, so its centre is a mean and needn't be a level. Weight in a distant band can pull a mark far out, and the centre too.", "The shares of the highest filled and the lowest empty state are means over any states that are degenerate with them. Those within 0.3 eV can differ, since a flatter band nearby can outweigh that state.", "The rest of the states lies in shells that aren't named, such as most elements' outer s, or in no orbital, as between the atoms. Most metals' empty p shells aren't projected on, so their neighbours' counts and shares take in part of that weight.", "The empty d shell of Cs isn't projected on, so the other atoms' shares take in part of that weight.", "These states are calculated without spin–orbit coupling, which would split Cs 5p and Pb 6p.", "The remaining notes are on the crystal's structure and ground state.", "Without spin–orbit coupling, the gap in r²SCAN of a halide of Tl or Pb is typically about 10% too narrow.", "With spin–orbit coupling a gap in r²SCAN is usually too narrow, so it needn't be nearer the real one than the gap without."], "values": {"filled_shells": {"Cs 5p": {"electrons_per_atom": 5.9, "centre_eV": -7.14, "lower_mark_eV": -7.3, "upper_mark_eV": -6.4}, "Pb 6s": {"electrons_per_atom": 1.8, "centre_eV": -5.31, "lower_mark_eV": -7.7, "upper_mark_eV": -0.9}, "Pb 6p": {"electrons_per_atom": 0.7, "centre_eV": -3.94, "lower_mark_eV": -6.0, "upper_mark_eV": -1.8}, "F 2p": {"electrons_per_atom": 5.7, "centre_eV": -3.24, "lower_mark_eV": -4.8, "upper_mark_eV": -2.4}}, "shares_within_0.3_eV_of_the_valence_band_top_percent": {"F 2p": 54, "Pb 6s": 36, "Pb 6p": 9, "the rest": 1}, "shares_within_0.3_eV_of_the_conduction_band_bottom_percent": {"Pb 6p": 76, "F 2p": 5, "the rest": 19}, "shares_of_the_highest_filled_state_percent": {"F 2p": 53, "Pb 6s": 36, "Pb 6p": 10, "the rest": 1}, "shares_of_the_lowest_empty_state_percent": {"Pb 6p": 83, "F 2p": 2, "Pb 6s": 1, "the rest": 15}}, "structure": {"cell": {"a": 6.911, "c": 16.019}, "sites": [["Cs", "6a", 0, 0, 0], ["Pb", "6a", 0, 0, 0.2495], ["F", "18b", 0.04, 0.4622, 0.008]], "relaxed_in": "r²SCAN", "starting_structure": "a measured one from the Crystallography Open Database"}, "ground_state": {"method": "r²SCAN", "program": "our DFT code", "energy_above_hull_meV_per_atom": 0, "magnetic_order": "none"}, "notes_on_the_results": {"notes": ["The highest energy at which Cs 5p holds most of the states is −6.92 eV, with no empty range between that and the next filled states."]}, "run_times": {"this_property": ["Our DFT code, r²SCAN single point with density of states (10 atoms, 5×5×5 k-mesh, 10×10×10 k-mesh for the density of states): 17 s on 16 vCPUs (AMD EPYC)."]}}